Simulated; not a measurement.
{"formula": "MgHf", "space_group": "R-3m", "property": "electric field gradients and quadrupole couplings", "method": {"name": "r²SCAN", "program": "dft", "known_error": "In our tests on 74 crystals, 83 quadrupole couplings of various elements lay typically 10% from the measured ones, and within 25% four times in five, though small ones can be far off."}, "notes": ["The gradients are for atoms at rest. Vzz is the tensor's principal value of largest size. A coupling is the size of eQVzz/h, for the isotope's tabulated quadrupole moment Q (Stone, IAEA, INDC(NDS)-0833, 2021).", "Spin–orbit coupling is left out, which can move the gradients at and beside Hf. In our tests it moved some heavy elements' by next to nothing, and Bi's in Bi₂Se₃ by over half."], "caution": "Some of these results are doubtful; see the notes after them.", "values": {"sites": {"Mg": {"Vzz_1e21_V_per_m2": -1.38, "asymmetry": 0.0, "Vzz_axis": "along c", "isotope": "25Mg", "quadrupole_coupling_size_MHz": 6.64, "highest_NQR_line_MHz": 1.99}, "Hf": {"Vzz_1e21_V_per_m2": 18.0, "asymmetry": 0.0, "isotope": "177Hf", "quadrupole_coupling_size_MHz": 1470, "highest_NQR_line_MHz": 315}}}, "structure": {"cell": {"a": 3.2, "c": 30.819}, "sites": [["Mg", "6c", 0, 0, 0.1244], ["Hf", "6c", 0, 0, 0.2945]], "relaxed_in": "r²SCAN", "starting_structure": "a calculated one from the Alexandria database"}, "ground_state": {"method": "r²SCAN", "program": "dft", "energy_above_hull_meV_per_atom": 41, "magnetic_order": "none"}, "notes_on_the_results": {"notes": ["At Hf, a coarser mesh of k-points may change the gradient by up to a quarter, or by 0.04 × 10²¹ V/m² where it is small.", "The remaining notes are on the crystal's structure and ground state.", "The crystal lies 41 meV per atom above another structure of this formula, one from Alexandria in space group P4/nmm."]}, "run_times": {"this_property": ["r²SCAN single point with electric field gradients, 2 runs (4 atoms): 10 s (5,292 k-points) and 26 s (11,664 k-points) on 16 vCPUs."]}}